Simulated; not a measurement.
{"formula": "Cd2At3Br", "space_group": "Pmm2", "property": "refractive index and optical absorption", "method": {"name": "r²SCAN with spin–orbit coupling, by independent particles, with the shift that would give HSE06's gap without the coupling, and without excitons, local fields or phonons", "program": "dft", "known_error": "In our tests it missed 15 measured gaps of compounds of Tl, Pb or Bi by 0.4 eV on average, mostly too low, and eight refractive indices were 4% too high."}, "notes": ["Each transition is smeared by 0.1 eV, which limits how well an onset is placed.", "Local fields would lower the index and the absorption most for light polarised perpendicular to its layers. In our tests on four layered semiconductors, that index less the one within the layers was 0.2 to 0.6 too high, so a large birefringence may be half the real one, and a small one many times too small or of the wrong sign.", "The remaining notes are on the crystal's structure and ground state.", "Nearly all the compounds of At from which the hull is built are copies of like elements' compounds, so a missing competing phase is likelier than usual.", "Spin–orbit coupling, left out unless a result names it, is strong in At. In our r²SCAN tests it raised four astatides' formation energies by 0.2 eV per At atom, lowered KAtF₄'s by as much, and narrowed the astatides' gaps by up to 0.9 eV.", "The gap in r²SCAN+rVV10 is typically 20 to 30% too narrow, by our tests.", "With spin–orbit coupling a gap in r²SCAN+rVV10 is usually too narrow, so it needn't be nearer the real one than the gap without."], "caution": "Some of these results are doubtful; see the notes after them.", "values": {"refractive_index_at_long_wavelengths": 2.32, "electronic_permittivity": 5.38, "refractive_index_at_589_nm": 2.55, "refractive_index_at_589_nm_by_polarisation": {"along a": 2.37, "along b": 2.64, "along c": 2.63}, "birefringence_at_long_wavelengths": 0.133, "birefringence_at_589_nm": 0.272, "abbe_number": null, "onset_of_direct_absorption_at_1_per_μm_eV": 1.4, "onset_above_band_gap_eV": 0.1, "onset_of_direct_absorption_at_10_per_μm_eV": 2.64, "direct_absorption_at_589_nm_per_μm": 4.9, "efficiency_of_an_ideal_solar_cell_0.5_μm_thick_by_direct_absorption_percent": 29.3}, "structure": {"cell": {"a": 4.38, "b": 4.469, "c": 12.452}, "sites": [["Cd", "1a", 0, 0, 0], ["Cd", "1d", 0.5, 0.5, 0.4743], ["At", "1b", 0, 0.5, 0.3247], ["At", "1b", 0, 0.5, 0.8543], ["At", "1c", 0.5, 0, 0.6223], ["Br", "1c", 0.5, 0, 0.12]], "relaxed_in": "r²SCAN+rVV10", "starting_structure": "a guess, made by putting other elements into another crystal's structure, with its cell estimated from like compounds, by learned potentials and a fit to DFT's volumes"}, "ground_state": {"method": "r²SCAN+rVV10", "program": "dft", "energy_above_hull_meV_per_atom": 47, "magnetic_order": "none"}, "notes_on_the_results": {"notes": ["Every transition is moved up by 0.42 eV, which without the coupling would make the least direct gap 2.00 eV, as in HSE06. The coupling narrows r²SCAN's least direct gap by 0.70 eV, to 0.88 eV, which the shift makes 1.30 eV. It narrows r²SCAN's band gap by 0.70 eV, and the same change turns the 2.00 eV in HSE06 into 1.30 eV.", "Some polarisation reaches 1 per μm at 1.36 eV, and at 1.71 eV all of them do, a spread of 0.35 eV. By axis, it is first reached at 1.38 eV along a, 1.36 eV along b and 1.71 eV along c.", "Up to 8 eV, the mean ε₂, smoothed by 0.1 eV, has peaks of 5.5 at 6.7 eV and 5.2 at 7.6 eV.", "Light of 589 nm lies above the direct gap, so the index there is the real part of a complex one, which we haven't tested and which can change fast with the wavelength. The mean index rises by 0.0365 from 656 to 486 nm, for an Abbe number of 42.4, which doesn't count, since the crystal absorbs at or near those wavelengths.", "Sunlight (AM1.5G) offers 35.8 mA/cm² above the band gap of 1.30 eV, of which a film 500 nm thick on a mirror, with no reflection at its front, absorbs 31.9. With only the radiative loss of a perfect absorber with that gap, a film's efficiency would be 29.3%.", "Without the coupling, by the same functional and shift, absorption would reach 1 per μm at 2.15 eV, which is 0.15 eV above its band gap of 2.00 eV; the spread between polarisations would be 0.59 eV; at 589 nm the absorption would be 0.62 per μm and the index 2.41; a film's efficiency would be 18.0%.", "HSE06's own gap with the coupling is 1.18 eV, where this spectrum takes 1.30."]}, "run_times": {"this_property": ["r²SCAN single point, 2 runs (6 atoms): 14 s (36 k-points) and 33 s (144 k-points) on 4 vCPUs (Intel Xeon).", "r²SCAN single point with band energies, 2 runs (6 atoms, 36 k-points): 20 s (bands at 21 k-points) and 48 s (bands at 84 k-points) on 4 vCPUs (Intel Xeon).", "HSE06 single point with band energies (6 atoms, 36 k-points, bands at 5 k-points): 73 s on 16 vCPUs (Intel Xeon).", "r²SCAN+SOC single point with band energies (6 atoms, 36 k-points, with a search for the band edges over many further k-points): 3.6 min on 16 vCPUs (Intel Xeon).", "r²SCAN+SOC single point with independent-particle optics (6 atoms, 120 k-points, 3,240-point k-mesh for the optics, 84 empty bands): 22 min on 32 vCPUs (Intel Xeon).", "r²SCAN single point with independent-particle optics (6 atoms, 120 k-points, 3,240-point k-mesh for the optics, 42 empty bands): 5.6 min on 16 vCPUs (Intel Xeon).", "r²SCAN single point with independent-particle optics (6 atoms, 80 k-points, 42 empty bands, k·p interpolation between the k-points): 5.0 min on 4 vCPUs (Intel Xeon).", "Together these used 15 vCPU-hours."]}}